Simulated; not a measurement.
{"formula": "Ta4Ni2C", "space_group": "Fd-3m", "property": "plasma frequency and Fermi velocity", "method": {"name": "r²SCAN", "program": "The DFT code and BoltzTraP2 26.3.1", "known_error": "In our tests on 28 metals, its plasma frequencies missed the measured ones by 13% in the median and were mostly too high, most of all in the magnets Fe and FeSn, at 1.7 and 2.6 times the measured."}, "notes": ["BoltzTraP2 interpolated the bands from 328 irreducible k-points. The sums over the Fermi surface are at 300 K, without spin–orbit coupling. The plasma frequency is Drude's, unscreened. All electrons are taken to have one mean free path λ, which isn't calculated. Correlations that make electrons heavier are left out."], "structure": {"origin_choice": 2, "cell": {"a": 11.615}, "sites": [["Ta", "16c", 0, 0, 0], ["Ta", "48f", 0.4418, 0.125, 0.125], ["Ni", "32e", 0.2051, 0.2051, 0.2051], ["C", "16d", 0.5, 0.5, 0.5]], "relaxed_in": "r²SCAN", "starting_structure": "a calculated one from the Materials Project"}, "values": {"plasma_frequency_eV": 1.72, "rms_fermi_velocity_1e5_m_per_s": 1.34, "resistivity_times_mean_free_path_1e-16_ohm_m2": 26.0}, "ground_state": {"method": "r²SCAN", "program": "dft", "energy_above_hull_meV_per_atom": 0, "magnetic_order": "none"}, "notes_on_the_results": {"notes": ["On their own k-mesh, these sums have 0.88 states per eV and atom at the Fermi level."]}, "run_times": {"this_property": ["r²SCAN single point with band energies, 9 runs (28 atoms, 5×5×5 k-mesh): from 11 s (bands at 16 k-points) to 94 s (bands at 320 k-points) on 16 vCPUs (AMD EPYC), summing to 8.2 min.", "BoltzTraP2, band interpolation and Boltzmann transport, 5 runs (28 atoms): from 3 s (18 bands, 16 irreducible k-points) to 7 s (19 bands, 328 irreducible k-points) on 4 vCPUs (AMD EPYC), summing to 20 s.", "Together these used 2.2 vCPU-hours."]}}